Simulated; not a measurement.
{"formula": "CsCo2Se3", "space_group": "Cmcm", "property": "plasma frequency and Fermi velocity", "method": {"name": "r²SCAN+rVV10", "program": "The DFT code and BoltzTraP2 26.3.1", "known_error": "In our tests on 28 metals, its plasma frequencies missed the measured ones by 13% in the median and were mostly too high, most of all in the magnets Fe and FeSn, at 1.7 and 2.6 times the measured."}, "notes": ["BoltzTraP2 interpolated the bands from 5625 irreducible k-points. The sums over the Fermi surface are at 300 K, without spin–orbit coupling. The plasma frequency is Drude's, unscreened. All electrons are taken to have one mean free path λ, which isn't calculated. Correlations that make electrons heavier are left out.", "These are the figures of the magnetic order that is given, and can change much with that order.", "The remaining notes are on the crystal's structure and ground state.", "r²SCAN+rVV10 can give a metal moments that are too large, or that the real one lacks, and can choose the wrong order."], "caution": "Some of these results are doubtful; see the notes after them.", "structure": {"cell": {"a": 9.906, "b": 11.758, "c": 5.448}, "sites": [["Cs", "4c", 0, 0.1605, 0.25], ["Co", "8e", 0.3604, 0, 0], ["Se", "4c", 0, 0.6169, 0.25], ["Se", "8g", 0.2339, 0.8822, 0.25]], "relaxed_in": "r²SCAN+rVV10", "starting_structure": "a calculated one from the Open Quantum Materials Database"}, "values": {"plasma_frequency_eV": 0.69, "rms_fermi_velocity_1e5_m_per_s": 1.86, "resistivity_times_mean_free_path_1e-16_ohm_m2": 206, "lowest_plasma_frequency_eV": 0.25, "highest_plasma_frequency_eV": 1.15, "resistivity_times_mean_free_path_along_best_axis_1e-16_ohm_m2": 78.7, "resistivity_times_mean_free_path_along_worst_axis_1e-16_ohm_m2": null}, "ground_state": {"method": "r²SCAN+rVV10", "program": "dft", "energy_above_hull_meV_per_atom": 37, "magnetic_order": "antiferromagnetic"}, "notes_on_the_results": {"notes": ["The plasma frequency is 1.15 eV along c, 0.25 along a and 0.25 along b, with a root mean square of 0.69. On their own k-mesh, these sums have 0.14 states per eV and atom at the Fermi level.", "The resistivity times λ is 78.7 × 10⁻¹⁶ Ω m² along c, 1000 along b and 1100 along a, with a harmonic mean of 206. A product of over 999 isn't given as a value, since it is only rough, and the k-mesh's noise can make it far too low.", "Its free electrons move almost only along one direction. Such a metal often opens a gap by a Peierls distortion, which needs a larger cell or less symmetry than the relaxation allows.", "In this method it has few carriers, whose number rests on a slight overlap of the bands, so these figures are only rough.", "The remaining notes are on the crystal's structure and ground state.", "The ground state's bands, in r²SCAN+rVV10, touch or overlap only slightly, and that functional can close a real gap."]}, "run_times": {"this_property": ["r²SCAN+rVV10 single point with band energies, 22 runs (12 atoms, 360 k-points, spin-polarised): from 83 s (bands at 301 k-points) to 3.8 min (bands at 625 k-points) on 16 vCPUs, summing to 60 min.", "BoltzTraP2, band interpolation and Boltzmann transport, 5 runs (12 atoms, 10 bands): from 3 s (128 irreducible k-points) to 20 s (2,041 irreducible k-points) on 4 vCPUs (AMD EPYC), summing to 36 s.", "BoltzTraP2, band interpolation and Boltzmann transport (12 atoms, 10 bands, 5,625 irreducible k-points): 2.0 min on 32 vCPUs (AMD EPYC).", "Together these used 17 vCPU-hours."]}}